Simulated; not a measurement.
{"formula": "Sr2Cu4GeSb3", "space_group": "P-4m2", "property": "optical response and colour of a metal", "method": {"name": "r²SCAN", "program": "dft", "known_error": "In our tests on 21 metals, its reflectance near 633 nm missed the measured one by 4 percentage points in the median, but by 19 to 28 in copper, TiN and AuAl₂, and in an earlier test by 38 in VN."}, "notes": ["The spectrum is that of independent particles, without local fields or spin–orbit coupling. The free electrons' damping isn't calculated, but taken as 0.1 eV. The transitions between bands are smeared by 0.1 eV, and their lifetimes, which would smooth peaks and dips, are left out.", "A reflectance is a flat surface's at normal incidence, and the colour is that of its mirror reflection in daylight. They and ε are means over polarisations. The film is free-standing and has that mean ε, and the sunlight is AM1.5G. The sphere is far smaller than the wavelength, and a value for a range is a mean over photon energy. The dip is the lowest clear local minimum from 390 to 750 nm, and its place is only rough.", "r²SCAN puts the filled d bands of Cu too high, so any transitions from them begin too low, in a true metal by some tenths of an eV.", "The lowest plasmon is taken as the first energy at which ε₁ rises through zero with an ε₂ under 2, or under 5 if that zero is sharp. The strongest peak of energy loss can lie far higher. Over 8 eV ε₁ often grazes zero, so the plasmon can be many eV wide, and another zero could have counted. Its energy hasn't been tested against measurement."], "structure": {"cell": {"a": 4.442, "c": 10.82}, "sites": [["Sr", "2g", 0, 0.5, 0.2473], ["Cu", "1a", 0, 0, 0], ["Cu", "1b", 0.5, 0.5, 0], ["Cu", "2g", 0, 0.5, 0.6276], ["Ge", "1c", 0.5, 0.5, 0.5], ["Sb", "1d", 0, 0, 0.5], ["Sb", "2g", 0, 0.5, 0.8674]], "relaxed_in": "r²SCAN", "starting_structure": "a calculated one from the Alexandria database"}, "values": {"unscreened_plasma_energy_of_free_electrons_eV": 3.04, "least_unscreened_plasma_energy_over_polarisations_eV": 2.71, "polarisation_of_plasmon_and_onset": "across c", "lowest_plasmon_eV": 13.75, "interband_onset_eV": null, "reflectance_percent": {"450 nm": 41, "550 nm": 36, "633 nm": 37, "650 nm": 39}, "permittivity_at_633_nm": {"ε1": 5.4, "ε2": 7.2}, "dip_in_reflectance": {"wavelength_nm": 580, "reflectance_percent": 34}, "interband_ε2": {"0.5 eV": 82, "0.75 eV": 29, "1 eV": 20, "1.25 eV": 12, "1.5 eV": 7.5, "2 eV": 7.4, "3 eV": 16, "5 eV": 7.3}, "colour_CIELAB": {"L*": 67, "a*": 2, "b*": -6, "C*": 7}, "sunlight_absorbed_by_an_opaque_piece_percent": 48, "daylight_through_a_10_nm_film_percent": 40, "width_of_hyperbolic_range_eV": 0.27, "absorption_of_a_small_sphere_in_water_um2_per_um3": {"400 to 700 nm": 15, "700 to 1350 nm": 9.1}, "mean_interband_ε2_from_800_to_2500_nm": 23}, "ground_state": {"method": "r²SCAN", "program": "dft", "energy_above_hull_meV_per_atom": 17, "magnetic_order": "none"}, "notes_on_the_results": {"notes": ["The free electrons' plasma energy is 3.04 eV (3.2 across c and 2.7 along c). The plasmon is given for light polarised across c, where the crystal conducts best. That polarisation's ε₁ first rises through zero at 0.15 eV, but with an ε₂ of 371 that is too damped to count as a plasmon. The lowest zero that is sharp, or has little loss, is the plasmon at 13.75 eV.", "Up to 8 eV, the mean ε₂ of the transitions between bands has a local peak of 16 at 3.0 eV. For light polarised across c, the ε₂ of the transitions between bands is already over 1 at 0.3 eV, the lowest energy that is looked at, so no onset is given. A clear window, in which it stays under 1 just above the plasmon, is looked for only where the plasmon lies under 5 eV.", "At 633 nm, by axis, ε is −0.18 + 6.6i across c and 17 + 8.5i along c. Depending on the polarisation, it reflects 36% across c and 40% along c, a contrast of 4 points.", "Between 0.5 and 5 eV, a small sphere of it in water absorbs with its most prominent peak at 1.82 eV, where its cross-section for each volume is 20 μm² per μm³ and ε is −2.6 + 6.6i for the polarisation that absorbs most. By 5 eV that cross-section has risen further, to 72. The sphere's plasmon needs ε₁ near −3.5 and a small ε₂.", "From 1.33 eV to 1.60 eV the crystal is hyperbolic: ε₁ is negative for one polarisation and positive for another, and in both larger in size than ε₂. The loss matters least at 1.36 eV, where ε is −15 + 12i across c and 4.8 + 3.9i along c. Its lower end is set by the positive ε₁, and just beyond it ε is 4.0 + 4.2i along c. Its upper end is set by the negative ε₁, and just beyond it ε is −7.9 + 8.0i across c."]}, "run_times": {"this_property": ["r²SCAN single point with independent-particle optics (10 atoms, 294 k-points, 147-point k-mesh for the optics, 149 bands, k·p interpolation between the k-points): 62 s on 4 vCPUs (AMD EPYC)."]}}